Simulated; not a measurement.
{"formula": "Fr2Li3GaO4", "space_group": "Ibam", "property": "refractive index and optical absorption", "method": {"name": "r²SCAN by independent particles, moved to HSE06's gap, without excitons, local fields, phonons or spin–orbit coupling", "program": "dft", "known_error": "In our tests on 54 crystals with direct gaps over 1.2 eV, it missed the refractive index measured below the gap by 3% on average, while Abbe numbers were about a quarter too high, and absorption near the edge was often only half the measured."}, "notes": ["The remaining notes are on the crystal's structure and ground state.", "Nearly all the compounds of Fr from which the hull is built are copies of like elements' compounds, so a missing competing phase is likelier than usual.", "The gap in r²SCAN is typically 20 to 30% too narrow, by our tests."], "caution": "Some of these results are doubtful; see the notes after them.", "values": {"refractive_index_at_long_wavelengths": 1.83, "electronic_permittivity": 3.34, "refractive_index_at_589_nm": 1.86, "refractive_index_at_589_nm_by_polarisation": {"along a": 1.85, "along b": 1.85, "along c": 1.87}, "birefringence_at_long_wavelengths": 0.01, "birefringence_at_589_nm": 0.016, "abbe_number": 38, "onset_of_direct_absorption_at_1_per_μm_eV": 4.87, "onset_above_band_gap_eV": 0.06, "onset_of_direct_absorption_at_10_per_μm_eV": 5.8, "direct_absorption_at_589_nm_per_μm": 0, "efficiency_of_an_ideal_solar_cell_0.5_μm_thick_by_direct_absorption_percent": 0.0}, "structure": {"cell": {"a": 5.1, "b": 10.149, "c": 12.049}, "sites": [["Fr", "8j", 0.2419, 0.1267, 0], ["Li", "4a", 0, 0, 0.25], ["Li", "8g", 0, 0.2409, 0.25], ["Ga", "4b", 0.5, 0, 0.25], ["O", "16k", 0.2317, 0.3829, 0.1794]], "relaxed_in": "r²SCAN", "starting_structure": "a guess, made by putting other elements into another crystal's structure, with its cell estimated from like compounds, by learned potentials and a fit to DFT's volumes"}, "ground_state": {"method": "r²SCAN", "program": "dft", "energy_above_hull_meV_per_atom": 0, "magnetic_order": "none"}, "notes_on_the_results": {"notes": ["Every transition is moved up by 0.77 eV, which makes the least direct gap 4.81 eV, as in HSE06. That is also its band gap.", "The transition across r²SCAN's least direct gap, at Γ, is allowed: its Kane energy 2|p|²/m is 3.10 eV, as a mean over polarisations (0.00 along a, 0.00 along b and 9.3 along c).", "Some polarisation reaches 1 per μm at 4.82 eV, and at 5.01 eV all of them do, a spread of 0.19 eV. By axis, it is first reached at 5.00 eV along a, 5.00 eV along b and 4.82 eV along c.", "Up to 12 eV, the mean ε₂, smoothed by 0.1 eV, has peaks of 3.0 at 6.6 eV and 4.6 at 11.8 eV.", "Spin–orbit coupling, which is left out, narrows the least direct gap by 0.09 eV, and may move the onsets by as much.", "The onsets share the error of HSE06's gap. In our tests on crystals other than halides to which it gave 4 to 6 eV, HSE06 missed 14 measured band gaps by 0.4 eV on average, nearly always too narrow, and 28 edges of absorption by as much, either way."]}, "run_times": {"this_property": ["HSE06 single point with band energies (20 atoms, 24 k-points, bands at 2 k-points): 13 s on 32 vCPUs (Intel Xeon).", "r²SCAN single point with independent-particle optics, 2 runs (20 atoms, 72 k-points): 28 s (1 k-point for the optics, 37 empty bands) and 11 min (65 empty bands, k·p interpolation between the k-points) on 4 vCPUs (Intel Xeon).", "Together these used 53 vCPU-minutes."]}}